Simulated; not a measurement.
{"formula": "LuNi2Be3", "space_group": "P6/mmm", "property": "relaxed structure and formation energy", "method": {"name": "r²SCAN", "program": "dft", "known_error": "On alloys and other crystals with few anions or none in our tests, it missed measured formation enthalpies by 0.05 eV per atom and volumes by 1.5% on average. Its competing phases and elements may have used any of our builds. Put on one zero, their energies agreed within 0.13 meV per atom in nine of ten, but about one magnetic run in fifty ended in another state."}, "notes": ["A learned potential took the relaxation's first steps, and DFT finished it. No distortion of lower symmetry was looked for, except any that an order of spins or orbitals brings, so the crystal may be unstable against one.", "The hull is built from a list of measured and predicted phases of these elements, in the same method. Most of those were relaxed by a learned potential and then loosely by DFT, which in a few left the potential's cell as it was.", "In our tests the cohesive energies of 22 transition metals missed by 0.4 eV per atom on average, and a compound carries its elements' errors in proportion.", "The states at the Fermi level are averaged over about 0.1 eV.", "The formation energy is relative to hcp Lu (ferromagnetic in r²SCAN, unlike the real metal; the moments lower that metal by about 25 meV per Lu atom), ferromagnetic fcc Ni and hcp Be.", "Our list of phases has no other structure of this formula, so none was compared."], "values": {"formation_energy_eV_per_atom": -0.377, "energy_above_hull_meV_per_atom": 6, "cohesive_energy_eV_per_atom": 4.55, "band_gap_eV": 0.0, "states_at_fermi_level_per_eV_per_atom": 0.45, "unenhanced_sommerfeld_coefficient_mJ_per_K2_per_mol_of_atoms": 1.06, "density_g_per_cm3": 7.55, "volume_Å3_per_atom": 11.7, "magnetic_order": "none", "dimensions_of_bonding": 3, "is_polar": false, "nearest_neighbours_Å": {"Ni–Be": 2.26, "Lu–Ni": 2.74}, "neighbours": {"Lu": "6 Ni at 2.74 Å, 12 Be at 2.98 Å and 2 Lu at 3.59 Å", "Ni": "6 Be at 2.26 Å, 3 Ni at 2.74 Å and 3 Lu at 2.74 Å", "Be": "4 Ni at 2.26 Å, 4 Be at 2.38 Å and 4 Lu at 2.98 Å [distorted icosahedron]"}, "lowest_mixture_of_other_formulas": [{"formula": "LuNi3Be2", "space_group": "P6/mmm", "share_of_atoms": 0.568, "formation_energy_eV_per_atom": -0.482, "structure_is_by_analogy": true}, {"formula": "LuBe13", "space_group": "Fm-3c", "share_of_atoms": 0.317, "formation_energy_eV_per_atom": -0.193, "structure_is_from": "the Materials Project"}, {"formula": "Lu3Ni3Be", "space_group": "Cmcm", "share_of_atoms": 0.115, "formation_energy_eV_per_atom": -0.413, "structure_is_by_analogy": true}], "energy_above_that_mixture_meV_per_atom": 6}, "structure": {"cell": {"a": 4.753, "c": 3.589}, "sites": [["Lu", "1a", 0, 0, 0], ["Ni", "2c", "1/3", "2/3", 0], ["Be", "3g", 0.5, 0, 0.5]], "relaxed_in": "r²SCAN", "before_relaxation": {"source": "a guess, made by putting other elements into another crystal's structure, and relaxing or resizing it with learned potentials", "space_group": "P6/mmm", "cell": {"a": 4.736, "c": 3.604}, "sites": [["Lu", "1a", 0, 0, 0], ["Ni", "2c", "1/3", "2/3", 0], ["Be", "3g", 0.5, 0, 0.5]]}}, "notes_on_the_results": {"notes": ["The relaxed crystal is itself among the listed phases, one built by analogy with a form of LaNi₂Zn₃.", "No lower state came from starting with parallel or opposed spins."]}, "run_times": {"relaxation_and_ground_state": ["The learned potential PET-OMat, first guess at the structure, which DFT may not use (6 atoms): 7 s on 4 vCPUs (AMD EPYC).", "r²SCAN single point, 10 runs: from 3 s (6 atoms, 640 k-points, light settings) to 7 s (12 atoms, 320 k-points, spin-polarised, light settings) on 4 vCPUs (AMD EPYC), summing to 54 s.", "r²SCAN single point, 2 runs (12 atoms, spin-polarised, light settings): 5 s (320 k-points) and 6 s (384 k-points) on 16 vCPUs (AMD EPYC).", "r²SCAN relaxation (6 atoms, 704 k-points, 6 steps): 6 s on 4 vCPUs (AMD EPYC).", "r²SCAN relaxation (6 atoms, 1,694 k-points, 4 steps): 5 s on 16 vCPUs (AMD EPYC).", "r²SCAN single point with band energies (6 atoms, 704 k-points, bands at 248 k-points): 5 s on 4 vCPUs (AMD EPYC).", "Together these used 9.1 vCPU-minutes."]}}